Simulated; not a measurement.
{"formula": "AlVO4", "space_group": "Cmcm", "property": "Seebeck coefficient against doping and temperature", "of": {"carriers": "holes"}, "method": {"name": "Boltzmann equation at a constant relaxation time, on r²SCAN's bands with spin–orbit coupling", "program": "The DFT code and BoltzTraP2 26.3.1", "known_error": "In our only tests with gaps over 1 eV in r²SCAN, on three oxides and TiCoSb, whose gaps reach 2.2 eV, it fell short of all 14 measured coefficients, typically by a third."}, "notes": ["BoltzTraP2 interpolated the bands from 113 k-points that symmetry leaves distinct, and misses further points near the edges by about 1 meV.", "Each mass is that of one parabolic band with as many holes and the same conductivity or Seebeck coefficient.", "The values without an axis are for grains of all orientations side by side.", "While one sign of carrier conducts, the coefficient depends on how the relaxation time changes with energy, and not on its length. The second set of values has scattering in proportion to the density of states, which in doped crystals missed measurements by more, nearly always falling short, and sometimes had the wrong sign.", "Doping only moves the Fermi level in the static crystal's bands, which is crude at 10²¹ per cm³. Phonon drag and polarons are left out, and whether the crystal can be so doped or so heated isn't calculated.", "The remaining notes are on the crystal's structure and ground state.", "In our tests on thirteen oxides of pentavalent V, the gap in r²SCAN was from 13% narrower than the measured one to 30% wider, and more often wider."], "caution": "The crystal's structure or ground state is in some doubt; see the notes after the results.", "structure": {"cell": {"a": 5.497, "b": 8.067, "c": 5.822}, "sites": [["Al", "4a", 0, 0, 0], ["V", "4c", 0, 0.3578, 0.25], ["O", "8f", 0, 0.2334, 0.0257], ["O", "8g", 0.2286, 0.9807, 0.25]], "relaxed_in": "r²SCAN", "starting_structure": "a calculated one from the Alexandria database"}, "values": {"net_doping_per_cm3": [1e+18, 1e+19, 1e+20, 1e+21], "seebeck_coefficient_microvolt_per_K": {"300 K": [593, 396, 208, 84], "600 K": [703, 505, 311, 144], "900 K": [765, 567, 370, 187]}, "seebeck_coefficient_with_scattering_by_density_of_states_microvolt_per_K": {"300 K": [533, 336, 152, 21], "600 K": [625, 427, 233, 70], "900 K": [685, 486, 290, 111]}, "seebeck_coefficient_by_axis_microvolt_per_K": {"a": {"300 K": [600, 403, 216, 97], "600 K": [716, 518, 324, 152], "900 K": [770, 572, 375, 186]}, "b": {"300 K": [578, 380, 190, 36], "600 K": [659, 460, 265, 90], "900 K": [722, 524, 328, 152]}, "c": {"300 K": [596, 399, 211, 91], "600 K": [715, 518, 324, 160], "900 K": [785, 587, 390, 208]}}, "conductivity_over_relaxation_time_1e18_per_ohm_m_s": {"300 K": [0.013, 0.13, 1.3, 11], "600 K": [0.012, 0.12, 1.1, 10], "900 K": [0.0098, 0.098, 0.97, 8.8]}, "conductivity_over_relaxation_time_by_axis_1e18_per_ohm_m_s": {"a": {"300 K": [0.021, 0.21, 2.0, 20], "600 K": [0.02, 0.2, 2.0, 19], "900 K": [0.017, 0.17, 1.7, 16]}, "b": {"300 K": [0.011, 0.11, 1.1, 6.4], "600 K": [0.0078, 0.078, 0.74, 4.8], "900 K": [0.0053, 0.053, 0.51, 3.8]}, "c": {"300 K": [0.0083, 0.083, 0.82, 7.4], "600 K": [0.0076, 0.076, 0.76, 7.1], "900 K": [0.0069, 0.069, 0.69, 6.5]}}, "fermi_level_below_the_valence_band_top_eV": {"300 K": [-0.11, -0.05, 0.02, 0.14], "600 K": [-0.29, -0.17, -0.04, 0.11], "900 K": [-0.5, -0.32, -0.13, 0.07]}, "conductivity_mass_in_electron_masses": {"300 K": [2.1, 2.1, 2.1, 2.5], "600 K": [2.4, 2.4, 2.5, 2.8], "900 K": [2.9, 2.9, 2.9, 3.2]}, "seebeck_mass_in_electron_masses": {"300 K": [2.2, 2.2, 2.2, 2.9], "600 K": [2.5, 2.5, 2.6, 2.9], "900 K": [2.7, 2.7, 2.8, 2.8]}, "highest_power_factor_over_relaxation_time_1e10_W_per_m_K2_s": {"300 K": 8.0, "600 K": 21, "900 K": 31}, "doping_at_that_power_factor_per_cm3": {"300 K": 1e+21, "600 K": 1e+21, "900 K": 1e+21}, "seebeck_coefficient_at_that_power_factor_microvolt_per_K": {"300 K": 84, "600 K": 144, "900 K": 187}, "with_a_coefficient_of_at_least_100_microvolt_per_K": {"highest_power_factor_over_relaxation_time_1e10_W_per_m_K2_s": {"300 K": 7.3}, "doping_at_that_power_factor_per_cm3": {"300 K": 6e+20}, "seebeck_coefficient_at_that_power_factor_microvolt_per_K": {"300 K": 100}}, "gap_of_these_bands_eV": 3.54}, "ground_state": {"method": "r²SCAN", "program": "dft", "energy_above_hull_meV_per_atom": 21, "magnetic_order": "none"}, "notes_on_the_results": {"notes": ["The bands have a gap of 3.54 eV, against a gap of 3.54 eV without spin–orbit coupling.", "Within 0.3 eV of their top, the valence bands have maxima at Γ (one valley) and at the zone-boundary point k = (0, 1, 0) (one valley, 0.15 eV lower). Here k is in the reciprocal axes of the conventional cell. Valleys with a barrier of under 15 meV between them count as one.", "The highest power factor is sought among the dopings of 10¹⁷ to 10²¹ per cm³ that give the coefficient the carriers' own sign, and leave the Fermi level within 0.5 eV of the gap. At 300, 600 and 900 K it is still rising at one of those limits. At 300 K its coefficient is under 100 μV/K in size, so the carriers' own conduction of heat would leave a poor thermoelectric.", "The remaining notes are on the crystal's structure and ground state.", "The crystal lies 21 meV per atom above another structure of this formula, one from the Materials Project in space group P-1."]}, "run_times": {"this_property": ["r²SCAN+SOC single point with band energies, 2 runs (12 atoms, 72 k-points): 9 s (bands at 63 k-points) and 24 s (bands at 78 k-points) on 16 vCPUs.", "BoltzTraP2, band interpolation and Boltzmann transport (12 atoms, 13 bands, 113 irreducible k-points): 8 s on 4 vCPUs (Intel Xeon).", "BoltzTraP2, band interpolation and search for valleys (12 atoms, 13 bands, 113 irreducible k-points): 2 s on 4 vCPUs (Intel Xeon).", "Together these used 9.5 vCPU-minutes."]}}